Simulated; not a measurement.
{"step": "Ru(cymene)(chd)* → Ru(chd)* + cymene*", "covered_by": "O*, 12 in the cell, or 7.5 a nm²", "abbreviations": {"cymene": "p-cymene, C10H14", "chd": "1,3-cyclohexadiene, C6H8"}, "face": "Ru(0001)", "about": "Part of a network of reactions for the thermal atomic layer deposition of Ru on itself. The slab was cut from the crystal at rev-vdW-DF2's lattice (a = 2.711, c = 4.276 Å), and is 6.4 Å thick, with its lowest 50% of atoms held. In rev-vdW-DF2's tests of this slab with Cl, CO and an adatom, a finer k-mesh than the energies' moved an energy of adsorption by up to 0.01 eV (0.5%), a wider cell (where the site was the same) by 0.01 eV (0.6%), and more held layers by 0.07 eV (3.3%), where the percentages are of those energies' mean size.", "method": "Plane-wave PAW DFT in our DFT code. rev-vdW-DF2 made the structures and vibrations, from starts that learned potentials proposed, and r²SCAN+rVV10, optB88-vdW and RPBE are single points on those structures. optB88-vdW is close kin to rev-vdW-DF2, so their agreement shows little. RPBE has no dispersion, so it binds large fragments too weakly, to the slab and to each other. A star marks what is adsorbed. Energies are electronic, with no zero-point energy unless they say so. PET-MAD ran with D3 dispersion. The slab is Ru100, with its lowest 50 atoms held, in a cell of 1.59 nm² by 27.5 Å, with a dipole correction. Its k-mesh is 2×2 shifted for structures and 3×3 shifted for energies, which are extrapolated from a Gaussian smearing of 0.2 eV. Each energy had a search for lower electronic states. rev-vdW-DF2's also tested for a magnet, and the other methods have spin only where it found one. In a bond or a structure the slab's atoms are marked (s) and the layer's (l), and z is from the slab's highest atom under the layer alone. Atoms count as bonded within 1.22 times the sum of their covalent radii plus 0.1 Å, and hollows of different stacking aren't told apart. Wavenumbers are with the slab held still, so by the reduced mass the stretch of a bond to one of its atoms is too low, by up to about half where that atom is much the lighter. The layer is held still too, so the stretch of a heavy atom's bond to one of its light atoms can be several times too low. The layer's copies are spectators, and whatever the equation names is added to them. Every structure has that same count, which stay whole on the slab but are arranged anew, and its energy is taken against the layer alone, as its own search arranged it, which needn't be the lowest way. What is added can squeeze the spectators into the rest of a small cell, which can cost more than on a wide face at this coverage. Only a metal atom that is added, bare or in a complex, may bond to spectators, and not if one of its ligands is their like. Any other bond to one counts as another species, and so as another step. Whether such a layer would form, or last at a process's temperature, isn't tested here. Each reactant and product is at its lowest found, in a cell of its own with the whole layer. But Ru(cymene)(chd)* was sought by landing the free molecule, so a lower form may lie behind a barrier. A path may pass through such a form, and the values still count from the given one.", "the_layer_alone_in_rev-vdW-DF2": {"copies_by_their_bonds": {"O to 3 Ru": 12}}, "search": "The learned potential PET-MAD began 32 scans, tried tops in 128 further arrangements of the spectators, and refined the lowest. DFT tried 2 of its lowest paths, and a lower one may exist. Moves between sites, of the spectators too, are taken to be faster than the step.", "known_errors": ["Against 15 barriers of small molecules on Ru, Rh, Ir and NiAl, derived from measurements (three are those of functionals that match molecular beams, one of them RPBE), the mean absolute error was 0.41 eV (46% of the mean size) in rev-vdW-DF2, 0.50 (55%) in r²SCAN+rVV10, 0.35 (39%) in optB88-vdW and 0.16 (18%) in RPBE. On average rev-vdW-DF2 put the 7 from the gas 0.56 eV (77%) too low, the 5 splittings on the surface 0.29 eV (31%) too low and the 3 recombinations 0.28 eV (22%) too high. In rev-vdW-DF2, 29 differences between them of over 0.2 eV (0.87 on average) were 58% off, and 86% had the right sign. So rev-vdW-DF2 missed our pass mark (0.2 eV and 25%, with differences under 50% off and 85% right in sign). RPBE met it. Trends between faces are barely tested. No measured case had a halogen, a precursor or a large ligand, or was on Mo or a silicide.", "In all 26 whole reactions that were checked against tabulated enthalpies (of metal halides, carbonyls and RuO₄), all four methods put the way from the gaseous precursor to the film too far uphill, by a mean 1.6 to 1.9 eV a molecule (47% to 57% of the mean size). Their spread doesn't show this error, and how it's shared among the steps is unknown.", "That check is of clean faces. Among spectators only two values were checked, water's binding among O on Ru and CO's barrier to burning among O on Rh (with 0.44 of a layer, against the measured 0.5), and the mean absolute error was 0.18 eV (20% of the mean size) in rev-vdW-DF2, 0.33 (37%) in r²SCAN+rVV10, 0.18 (21%) in optB88-vdW and 0.27 (30%) in RPBE. These are too few for a pass.", "A lower arrangement may exist. A fragment that is no step's reactant has seldom had such a start.", "Of 161 random states and tops on covered faces, a search twice as long from another seed found one lower by over 0.1 eV for 29 (18%), by 1.12 eV at most, and only a higher one for 25. It found one for 1 of the 2 that had none.", "In 14 random cases with no spin in the narrower cells, VASP's r²SCAN+rVV10 gave the saddles' heights over their two ends within 0.008 eV of this program's on average (1.0% of their mean size), and 0.04 eV at worst."], "outcome": "On the lowest proposed path DFT couldn't converge this step's saddle, so the barrier is only an estimate, which may be too high or too low. The top is no stationary point: DFT relaxed it with its reacting coordinates held where PET-MAD's path was highest, and with springs on any other bond within the adsorbate that was about to part. Its distances from the slab were held too, as a first relaxation slid away from that point or was otherwise unsound. ", "in_rev-vdW-DF2": {"apart": {"Ru(cymene)(chd)*": "it lies clear of the slab"}, "at_the_top": {"bonds_to_the_slab_Å": "none, and the nearest contact is 2.44 Å", "own_bonds_Å": {"Ru1–C6": 2.39, "C2–C6": 1.5, "Ru1–C7": 2.52, "C6–C7": 1.4, "Ru1–C9": 2.48, "C7–C9": 1.4, "Ru1–C11": 2.31, "C9–C11": 1.41, "C11–C12": 1.52, "C12–C14": 1.53, "C12–C18": 1.54, "Ru1–C22": 2.18, "C11–C22": 1.42, "Ru1–C24": 2.15, "C6–C24": 1.41, "C22–C24": 1.43, "Ru1–C26": 2.15, "Ru1–C28": 2.15, "C26–C28": 1.43, "Ru1–C30": 2.15, "C28–C30": 1.44, "C30–C32": 1.51, "C32–C35": 1.54, "Ru1–C38": 2.18, "C26–C38": 1.43, "C35–C38": 1.51}, "bader_charge_e": 0.57, "bader_charges_e": {"Ru1": 0.71, "C2": 0.04, "C6": -0.04, "C7": -0.05, "C9": -0.06, "C11": -0.06, "C12": 0.08, "C14": 0.03, "C18": 0.02, "C22": -0.1, "C24": -0.1, "C26": -0.11, "C28": -0.11, "C30": -0.09, "C32": 0.06, "C35": 0.06, "C38": -0.09}, "work_function_eV": {"the_layer_alone": 6.06, "with_it": 4.56}, "moment_of_the_cell_μB": 0.44, "to_the_nearest_spectators_Å": ["H13–O(l) 2.66", "H4–O(l) 2.70", "H10–O(l) 2.71"]}}, "notes": ["Ru(cymene)(chd)* is bound differently on the clean face (C to 1 Ru (×3); H to 1 Ru), so the two faces' values are of unlike states.", "The clean face's top is no saddle.", "The two faces' tops are bound in unlike ways, so their difference includes a change of path."], "doubts": ["Some of these results are doubtful; see the notes after them."], "notes_on_the_results": {"doubts": ["Ru(cymene)(chd)* has no bond to the surface, but a Bader charge of +0.57 e in rev-vdW-DF2. The energy of such a transfer of charge depends on the cell's area, and these functionals tend to overstate it."]}, "run_times": ["a search for a fragment's layers with the learned potential PET-MAD (137 atoms): 3,325 s on 16 vCPUs (AMD EPYC).", "anneals by molecular dynamics, and relaxations with a learned potential, and not DFT (112 atoms): 113 s on one shared H100.", "relaxations with a learned potential, and not DFT (112 atoms): 1 s on one shared H100.", "rev-vdW-DF2 relaxation of a slab in our DFT code, 4 runs (112 atoms): 83 to 99 s each on 16 vCPUs (AMD EPYC).", "rev-vdW-DF2 single point on a slab in our DFT code, with a search for lower electronic states, 3 runs (112 atoms): 66 to 700 s each on 16 vCPUs (AMD EPYC).", "a search for a fragment's poses with the learned potential PET-MAD (139 atoms): 688 s on 16 vCPUs (AMD EPYC).", "a search for a step's saddles with the learned potential PET-MAD, 2 runs (139 to 151 atoms): 3,392 to 4,290 s each on 16 vCPUs (AMD EPYC).", "a search for a fragment's poses among spectators with the learned potential PET-MAD (151 atoms): 557 s on 16 vCPUs (AMD EPYC).", "a run of our DFT code that needed more memory (151 atoms): 34,997 s on 16 vCPUs (AMD EPYC).", "rev-vdW-DF2 search for a saddle and its ends in our DFT code, with the learned potential PET-MAD choosing the steps (151 atoms): 11,220 s on 32 vCPUs (AMD EPYC).", "r²SCAN+rVV10 single point on a slab in our DFT code, with a search for lower electronic states (112 atoms): 411 s on 16 vCPUs (AMD EPYC).", "optB88-vdW single point on a slab in our DFT code, with a search for lower electronic states (112 atoms): 93 s on 16 vCPUs (AMD EPYC).", "RPBE single point on a slab in our DFT code, with a search for lower electronic states (112 atoms): 111 s on 16 vCPUs (AMD EPYC).", "rev-vdW-DF2 relaxation of a held top in our DFT code, with the learned potential PET-MAD choosing the steps (151 atoms): 1,185 s on 16 vCPUs (Intel Xeon).", "rev-vdW-DF2 search for a saddle and its ends in our DFT code, with the learned potential PET-MAD choosing the steps (151 atoms): 38,767 s on 16 vCPUs (Intel Xeon).", "rev-vdW-DF2 single point on a slab in our DFT code, with a search for lower electronic states (151 atoms): 675 s on 32 vCPUs (Intel Xeon).", "r²SCAN+rVV10 single point on a slab in our DFT code, with a search for lower electronic states (151 atoms): 816 s on 32 vCPUs (Intel Xeon).", "optB88-vdW single point on a slab in our DFT code, with a search for lower electronic states (151 atoms): 743 s on 32 vCPUs (Intel Xeon).", "RPBE single point on a slab in our DFT code, with a search for lower electronic states (151 atoms): 440 s on 32 vCPUs (Intel Xeon).", "rev-vdW-DF2 force constants of an adsorbate by finite differences in our DFT code, 7 runs (151 atoms): 3,681 to 10,159 s each on 16 vCPUs (Intel Xeon)."]}